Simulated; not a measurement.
{"formula": "Y6SiSe5", "space_group": "C2/m", "property": "optical response and colour of a metal", "method": {"name": "r²SCAN", "program": "dft", "known_error": "In our tests on 21 metals, its reflectance near 633 nm missed the measured one by 4 percentage points in the median, but by 19 to 28 in copper, TiN and AuAl₂, and in an earlier test by 38 in VN."}, "notes": ["The spectrum is that of independent particles, without local fields or spin–orbit coupling. The free electrons' damping isn't calculated, but taken as 0.1 eV. The transitions between bands are smeared by 0.1 eV, and their lifetimes, which would smooth peaks and dips, are left out.", "A reflectance is a flat surface's at normal incidence, and the colour is that of its mirror reflection in daylight. They and ε are means over polarisations. The film is free-standing and has that mean ε, and the sunlight is AM1.5G. The sphere is far smaller than the wavelength, and a value for a range is a mean over photon energy. The dip is the lowest clear local minimum from 390 to 750 nm, and its place is only rough.", "The lowest plasmon is taken as the first energy at which ε₁ rises through zero with an ε₂ under 2, or under 5 if that zero is sharp. The strongest peak of energy loss can lie far higher."], "structure": {"cell": {"a": 7.096, "b": 12.279, "c": 7.084, "beta": 109.44}, "sites": [["Y", "4i", 0.2382, 0, 0.7591], ["Y", "8j", 0.2393, 0.1596, 0.2406], ["Si", "2a", 0, 0, 0], ["Se", "2d", 0, 0.5, 0.5], ["Se", "4g", 0, 0.3339, 0], ["Se", "4h", 0, 0.1705, 0.5]], "relaxed_in": "r²SCAN", "starting_structure": "a calculated one from the Alexandria database"}, "values": {"unscreened_plasma_energy_of_free_electrons_eV": 4.15, "least_unscreened_plasma_energy_over_polarisations_eV": 3.91, "polarisation_of_plasmon_and_onset": "in the direction in which the crystal conducts best", "lowest_plasmon_eV": 1.84, "interband_onset_eV": null, "width_of_clear_window_above_plasmon_eV": 0.0, "reflectance_percent": {"450 nm": 22, "550 nm": 20, "633 nm": 12, "650 nm": 16}, "permittivity_at_633_nm": {"ε1": 1.1, "ε2": 2.1}, "dip_in_reflectance": {"wavelength_nm": 620, "reflectance_percent": 12}, "interband_ε2": {"0.5 eV": 55, "0.75 eV": 23, "1 eV": 7.4, "1.25 eV": 3.5, "1.5 eV": 2.3, "2 eV": 2.1, "3 eV": 4.5, "5 eV": 6.8}, "colour_CIELAB": {"L*": 50, "a*": -9, "b*": -7, "C*": 11}, "sunlight_absorbed_by_an_opaque_piece_percent": 49, "daylight_through_a_10_nm_film_percent": 68, "width_of_hyperbolic_range_eV": 0.0, "absorption_of_a_small_sphere_in_water_um2_per_um3": {"400 to 700 nm": 19, "700 to 1350 nm": 24}, "mean_interband_ε2_from_800_to_2500_nm": 15}, "ground_state": {"method": "r²SCAN", "program": "dft", "energy_above_hull_meV_per_atom": 0, "magnetic_order": "none"}, "notes_on_the_results": {"notes": ["The free electrons' plasma energy is 4.15 eV (4.3 at 53° from c, 4.2 along b and 3.9 at 34° from a). The plasmon is given for light polarised in the direction in which the crystal conducts best. With the transitions between bands, the lowest plasmon lies at 1.84 eV, where that polarisation's ε₁ rises through zero and ε₂, with the free electrons' part, is 2.1. With such a loss a zero counts only if its width is under a fifth of its energy, and this one's width is 0.30 eV.", "Up to 8 eV, the mean ε₂ of the transitions between bands has a local peak of 7.9 at 5.5 eV. For light polarised in the direction in which the crystal conducts best, the ε₂ of the transitions between bands is already over 1 at 0.3 eV, the lowest energy that is looked at, so no onset is given. It is over 1 at the plasmon, so no clear window, in which it would stay under 1, opens there.", "At 633 nm, depending on the polarisation, the reflectance runs from 11 to 14%, a contrast of 3 points.", "Between 0.5 and 5 eV, a small sphere of it in water absorbs with its most prominent peak at 1.65 eV, where its cross-section for each volume is 74 μm² per μm³ and ε is −3.7 + 2.2i for the polarisation that absorbs most. The sphere's plasmon needs ε₁ near −3.5 and a small ε₂.", "From 7.16 eV to 7.39 eV, ε₁ is negative for one polarisation and positive for another, and that is the widest of several such stretches. But to count as hyperbolic it has to be larger in size than ε₂ in both, and no such range is 0.05 eV wide. Within that stretch it comes nearest at 7.29 eV, where ε is −0.22 + 6.5i at 22° from c and 0.22 + 6.7i along b."]}, "run_times": {"this_property": ["r²SCAN single point with independent-particle optics (12 atoms, 6×6×6 k-mesh, 188 bands, k·p interpolation between the k-points): 76 s on 16 vCPUs (AMD EPYC)."]}}